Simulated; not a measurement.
{"conductor": "Rh (fcc)", "grain_boundary": "asymmetric 52.2° boundary (3 -4 0)/(2 -11 10) (Σ75)", "guest": "O", "series": ["O at the asymmetric 52.2° boundary (3 -4 0)/(2 -11 10) (Σ75) of Rh (fcc)", "3.69 guests per nm² at the asymmetric 52.2° boundary (3 -4 0)/(2 -11 10) (Σ75) of Rh (fcc)"], "method_of_the_energies": "Plane-wave PAW DFT in our DFT code, at 0 K, without vibrations or spin–orbit coupling. The periodic cell has 242 atoms, and two boundaries about 15 Å apart, which an inversion makes alike. r²SCAN relaxed its atoms (to 0.015 eV/Å, on a coarser mesh, and without the program's test for saddles) and its third vector. The energies are single points on a mesh of 20 k-points in the whole zone, in a single layer along the normal, with a Gaussian smearing of 0.15 eV extrapolated to none, and with the search for lower electronic states on. Those in PBEsol and RPBE are on r²SCAN's structures, scaled evenly to each method's own bulk volume. The plane waves fade out smoothly around 540 eV in r²SCAN, 510 eV in PBEsol and 510 eV in RPBE. The segregation energy is the mean cost of moving a guest to the boundary from the perfect crystal, so a negative one favours the boundary. In the perfect crystal the guest has the lowest of 3 forms that r²SCAN relaxed, in holes that a learned potential proposed or in an atom's place. That cell is fixed, and has 144 sites and 72 k-points. Any of the host's atoms that are gained or lost count at the bulk's energy. The clean boundary has the same cutoffs and k-points.", "method_of_the_resistance": "Landauer transmission at zero bias between two semi-infinite perfect crystals, from plane-wave PAW DFT in our DFT code, in r²SCAN, PBEsol and LAK (the meta-GGA of Lebeda, Aschebrock and Kümmel), all on one structure. The junction's potential comes from a slab of 356 atoms, with about 15 Å or more of each crystal, k-points that span 38 Å or more, a Gaussian smearing of 0.1 eV and no search for lower electronic states. Each crystal's potential comes from a bulk run of its own. The plane waves fade out smoothly around 540 eV in r²SCAN, 510 eV in PBEsol and 570 eV in LAK. The conductance per area, G, is averaged over the electrons' energies at 300 K, with the atoms at rest, and is summed over 52 inequivalent k-points in r²SCAN, on a fixed mesh of 10×10. With G₁ and G₂ the perfect crystals' ballistic conductances, the specific resistance is 1/G − (1/G₁ + 1/G₂)/2, a formula that takes the arriving electrons' directions to be randomised. 1 fΩ m² is 10⁻¹⁵ Ω m². The junction is one boundary of the periodic cell, cut midway to the next on each side, and not relaxed again. The program's second, refined self-consistent run was left out.", "structure_found_by": "The clean boundary is the lowest that r²SCAN relaxed after a search on learned potentials. Each of its repeats was given 4 guests. 2 independent searches, and one more from their best, made 3,838 trials on the learned NEP89 and PET-MAD-XS, many with annealing, that varied the guests' places and the host's atoms. The learned PET-MAD ranked the best, and another learned potential annealed the lowest again. r²SCAN relaxed 10 candidates, and this is the lowest that ended soundly, as the relaxation's mesh ranked them. No larger repeat was tried, and the search kept the boundary to a layer about 10 Å thick. The host could rebuild, so the added resistance includes any change of the host's own form, and the segregation energy any gain that the clean boundary's search had missed.", "tests": "For three lone O and C atoms at such boundaries in Ru and Cu, finer meshes at the boundary changed the segregation energy by at most 0.025 eV (2.5%). A finer sum over k-points, with 15 Å of each crystal in place of 11, changed the added resistance by at most 3% of itself. Thicker grains weren't tested with a guest. Without one, grains about 1.7 times as thick changed the resistance by 7% in MoSi2, by 4% in Cu and by under 2% in seven other conductors. On 15 ordered grain boundaries in 11 conductors, 25 Å of each crystal in the slab changed the resistance by at most 0.5%. As a second code, SIESTA with TBtrans repeated 21 of our smaller general boundaries and faults in PBEsol, on the same structures and by the same formula. Of those, 9 had guests, and all were drawn at random. Our DFT code's whole resistance differed from SIESTA's by a median 0.9%, and by at most 19%.", "lab_check": "We found no usable measurement of what a known amount of an impurity adds to a boundary's resistance. On elemental metals' clean boundaries this method missed its lab check, as in earlier studies, since real polycrystals resisted up to several times as much. These energies haven't been compared with measurements.", "geometry": {"chosen": "At random, from the boundaries with unlike planes on the two sides that fit a small periodic cell, are turned by over 15° and lie over 10° from a symmetric one, leaving out those near Σ3 to Σ11. It stands for a general boundary, but isn't a draw from a real film's.", "lower grain": {"plane": "(3 -4 0)", "along_x": "[4 3 1]"}, "upper grain": {"plane": "(2 -11 10)", "along_x": "[5 0 -1]"}, "disorientation_deg": 52.2, "that_smallest_equivalent_rotation's_axis_from_the_boundary's_normal_deg": 90, "sigma": 75, "largest_strain_of_either_grain_in_the_plane_percent": 0.0, "r²SCAN_lattice_constants_A": [3.801, 3.801, 3.801]}, "doubts": ["Some of these results are doubtful; see the notes after them."], "guests_per_nm2": 3.69, "segregation_energy_eV": {"r²SCAN": -1.86, "PBEsol": -2.0, "RPBE": -1.76}, "resistance": {"r²SCAN": {"specific_resistance_fOhm_m2": 0.493, "conductance_per_fOhm_m2": 1.084, "perfect_crystal's_ballistic_conductance_per_fOhm_m2": {"lower grain": 2.34, "upper grain": 2.32}, "percent_of_channels_reflected": {"lower grain": 53.7, "upper grain": 53.2}, "percent_that_must_reflect_for_want_of_a_channel_at_the_same_wavevector_of_this_cell": {"lower grain": 3.0, "upper grain": 2.0}, "change_in_the_resistance_on_every_other_k_point_percent": 0.8}, "PBEsol": {"specific_resistance_fOhm_m2": 0.491, "conductance_per_fOhm_m2": 1.083, "perfect_crystal's_ballistic_conductance_per_fOhm_m2": {"lower grain": 2.33, "upper grain": 2.3}, "percent_of_channels_reflected": {"lower grain": 53.5, "upper grain": 52.9}, "percent_that_must_reflect_for_want_of_a_channel_at_the_same_wavevector_of_this_cell": {"lower grain": 3.0, "upper grain": 2.0}, "change_in_the_resistance_on_every_other_k_point_percent": 0.6}, "LAK": {"specific_resistance_fOhm_m2": 0.494, "conductance_per_fOhm_m2": 1.086, "perfect_crystal's_ballistic_conductance_per_fOhm_m2": {"lower grain": 2.35, "upper grain": 2.33}, "percent_of_channels_reflected": {"lower grain": 53.8, "upper grain": 53.5}, "percent_that_must_reflect_for_want_of_a_channel_at_the_same_wavevector_of_this_cell": {"lower grain": 3.0, "upper grain": 2.0}, "change_in_the_resistance_on_every_other_k_point_percent": 0.4}}, "its_range_across_methods_as_percent_of_their_mean": 0.6, "resistivity_that_one_such_boundary_across_a_line_every_10_nm_would_add_uOhm_cm": {"r²SCAN": 4.93, "PBEsol": 4.91, "LAK": 4.94}, "the_clean_boundary": {"r²SCAN_energy_J_m2": 1.53, "specific_resistance_fOhm_m2": {"r²SCAN": 0.414, "PBEsol": 0.423, "LAK": 0.403}}, "added_resistance": {"fOhm_m2": {"r²SCAN": 0.079, "PBEsol": 0.068, "LAK": 0.092}, "as_percent_of_the_clean": {"r²SCAN": 19.2, "PBEsol": 16.0, "LAK": 22.7}, "agreement": "Every method has the resistance rise.", "fOhm_m2_on_every_other_k_point": {"r²SCAN": 0.082, "PBEsol": 0.068, "LAK": 0.093}}, "the_boundary": {"about": "In r²SCAN, against the perfect crystal with as many atoms. An atom is disturbed if its dozen or so nearest neighbours lie, as a root mean square, over 0.27 Å from their places on either side. Those counts, the distances and the holes are of the host's atoms alone. A guest's neighbours reach to 1.25 times its shortest bond to another element, allowing for the atoms' sizes.", "guests": [{"height_over_the_boundary's_plane_A": 0.7, "neighbours_A": [["Rh", 2.02], ["Rh", 2.02], ["Rh", 2.02], ["Rh", 2.04]], "Voronoi_volume_A3": 12.0, "Bader_charge_e": -0.87}, {"height_over_the_boundary's_plane_A": -0.4, "neighbours_A": [["Rh", 2.02], ["Rh", 2.03], ["Rh", 2.04], ["Rh", 2.1]], "Voronoi_volume_A3": 11.9, "Bader_charge_e": -0.88}, {"height_over_the_boundary's_plane_A": 0.2, "neighbours_A": [["Rh", 1.96], ["Rh", 2.01], ["Rh", 2.04], ["Rh", 2.05]], "Voronoi_volume_A3": 11.2, "Bader_charge_e": -0.89}, {"height_over_the_boundary's_plane_A": 0.5, "neighbours_A": [["Rh", 1.97], ["Rh", 2.01], ["Rh", 2.03], ["Rh", 2.27]], "Voronoi_volume_A3": 12.0, "Bader_charge_e": -0.87}], "the_guest_in_the_bulk": {"sort": "an added atom", "neighbours_A": [["Rh", 1.91], ["Rh", 1.91], ["Rh", 1.91], ["Rh", 1.91]], "Voronoi_volume_A3": 10.2, "Bader_charge_e": -0.87}, "with_the_guests": {"repeat's_area_A2": 108.3, "excess_volume_A3_per_A2": 0.57, "disturbed_atoms_per_nm2": 40.6, "thickness_of_their_layer_A": 7.6, "change_in_pairs_within_3.24_A_per_nm2": {"Rh–Rh": -28.6}, "shortest_distances_A": {"Rh–Rh": {"here": 2.48, "in_the_bulk": 2.69}}, "roomiest_hole's_distance_to_its_atoms_A": {"here": 2.25, "in_the_bulk": 1.9}}, "clean": {"repeat's_area_A2": 108.3, "excess_volume_A3_per_A2": 0.29, "disturbed_atoms_per_nm2": 36.0, "thickness_of_their_layer_A": 7.5, "change_in_pairs_within_3.24_A_per_nm2": {"Rh–Rh": -22.2}, "shortest_distances_A": {"Rh–Rh": {"here": 2.46, "in_the_bulk": 2.69}}, "roomiest_hole's_distance_to_its_atoms_A": {"here": 2.19, "in_the_bulk": 1.9}}}, "structure": {"repeat_in_the_plane_A": [[9.6897, 0.0, 0.0], [2.2361, 11.1804, 0.0]], "lower_crystal": {"fills_the_heights_below_A": 0.0, "vectors_A": [[0.7454, 3.7268, 0.0], [-8.9443, 3.7268, 0.0], [-2.6088, 0.5218, 0.3801]], "atoms_A": [["Rh", -2.05, 7.193, -0.19]]}, "atoms_between_A": [["Rh", 4.285, 3.995, 0.183], ["Rh", 3.541, 0.256, 0.185], ["Rh", 5.032, 7.709, 0.204], ["Rh", 0.935, 0.78, 0.556], ["Rh", 2.419, 8.231, 0.568], ["Rh", 1.685, 4.519, 0.579], ["Rh", 8.012, 1.309, 0.941], ["Rh", 9.501, 8.756, 0.948], ["Rh", 8.759, 5.031, 0.948], ["Rh", 6.897, 9.277, 1.318], ["Rh", 5.4, 1.828, 1.327], ["Rh", 6.148, 5.554, 1.338], ["Rh", 2.792, 2.342, 1.693], ["Rh", 3.546, 6.091, 1.71], ["Rh", 4.281, 9.796, 1.717], ["Rh", 9.878, 2.872, 2.083], ["Rh", 10.616, 6.611, 2.089], ["Rh", 11.361, 10.314, 2.089], ["Rh", 7.258, 3.401, 2.454], ["Rh", 8.76, 10.841, 2.473], ["Rh", 8.006, 7.119, 2.475], ["Rh", 3.912, 0.167, 2.837], ["Rh", 4.653, 3.926, 2.84], ["Rh", 5.408, 7.646, 2.86], ["Rh", 2.061, 4.457, 3.219], ["Rh", 1.296, 0.682, 3.219], ["Rh", 2.8, 8.173, 3.256], ["Rh", 8.376, 1.247, 3.585], ["Rh", 9.122, 4.954, 3.6], ["Rh", 9.859, 8.68, 3.638], ["Rh", 5.766, 1.76, 3.976], ["Rh", 7.266, 9.198, 4.016], ["Rh", 6.51, 5.464, 4.027], ["Rh", 3.164, 2.276, 4.309], ["Rh", 3.919, 6.025, 4.401], ["Rh", 4.66, 9.706, 4.406], ["Rh", 0.595, 2.794, 4.725], ["Rh", 10.974, 6.516, 4.731], ["Rh", 11.719, 10.249, 4.757], ["Rh", 9.135, 10.846, 5.099], ["Rh", 7.656, 3.297, 5.101], ["Rh", 8.339, 7.001, 5.146], ["Rh", 4.316, 0.103, 5.474], ["Rh", 5.033, 3.805, 5.503], ["Rh", 5.784, 7.558, 5.564], ["Rh", 1.721, 0.636, 5.832], ["Rh", 2.425, 4.352, 5.892], ["Rh", 3.108, 8.09, 5.897], ["Rh", 8.895, 1.218, 6.188], ["Rh", 9.497, 4.846, 6.237], ["Rh", 10.184, 8.558, 6.254], ["Rh", 7.65, 9.214, 6.64], ["Rh", 6.806, 5.249, 6.725], ["Rh", 3.584, 2.117, 6.853], ["Rh", 4.215, 5.982, 7.039], ["Rh", 5.168, 9.718, 7.179], ["Rh", 6.673, 2.172, 7.217], ["Rh", 1.548, 6.4, 7.311], ["Rh", 1.033, 2.762, 7.495], ["Rh", 9.794, 10.853, 7.636], ["O", 3.308, 9.057, 7.664], ["Rh", 8.54, 6.759, 7.864], ["Rh", 5.019, 0.305, 8.007], ["Rh", 3.006, 11.036, 8.066], ["Rh", 4.869, 3.798, 8.185], ["O", 10.355, 9.065, 8.222], ["O", 7.774, 8.459, 8.501], ["Rh", 8.544, 4.233, 8.539], ["O", 4.963, 6.777, 8.76], ["Rh", 8.772, 1.657, 8.841], ["Rh", 2.541, 4.861, 9.021], ["Rh", 2.156, 8.045, 9.103], ["Rh", 2.92, 2.304, 9.289], ["Rh", 6.447, 5.582, 9.433], ["Rh", 5.988, 8.372, 9.459], ["Rh", 5.387, 10.892, 9.52], ["Rh", 6.618, 2.86, 9.775], ["Rh", 10.036, 6.073, 9.967], ["Rh", 6.881, 0.243, 10.003], ["Rh", 9.421, 8.783, 10.026], ["Rh", 0.674, 3.391, 10.214], ["Rh", 0.988, 0.777, 10.467], ["Rh", 3.917, 6.663, 10.489], ["Rh", 3.657, 9.355, 10.62], ["Rh", 4.397, 3.989, 10.76], ["Rh", 4.732, 1.325, 10.913], ["Rh", 7.31, 9.872, 11.095], ["Rh", 7.729, 7.19, 11.195], ["Rh", 8.126, 4.541, 11.197], ["Rh", 8.466, 1.867, 11.442], ["Rh", 11.036, 10.382, 11.535], ["Rh", 1.74, 7.741, 11.649], ["Rh", 2.138, 5.078, 11.715], ["Rh", 2.525, 2.426, 11.928], ["Rh", 5.106, 10.957, 12.121], ["Rh", 5.474, 8.273, 12.185], ["Rh", 5.873, 5.628, 12.23], ["Rh", 6.243, 2.975, 12.406], ["Rh", 6.616, 0.313, 12.606], ["Rh", 9.204, 8.83, 12.675], ["Rh", 9.591, 6.159, 12.74], ["Rh", 9.966, 3.514, 12.895], ["Rh", 0.633, 0.852, 13.07], ["Rh", 3.241, 9.372, 13.218], ["Rh", 3.611, 6.711, 13.24], ["Rh", 3.997, 4.067, 13.408], ["Rh", 4.383, 1.413, 13.58], ["Rh", 6.978, 9.925, 13.735], ["Rh", 7.339, 7.271, 13.807], ["Rh", 7.724, 4.619, 13.912], ["Rh", 8.097, 1.956, 14.073], ["Rh", 10.698, 10.464, 14.22], ["Rh", 11.069, 7.811, 14.322], ["Rh", 1.761, 5.155, 14.407], ["Rh", 2.132, 2.493, 14.581], ["Rh", 4.735, 11.013, 14.729], ["Rh", 5.114, 8.351, 14.837], ["Rh", 5.479, 5.707, 14.922], ["Rh", 5.863, 3.048, 15.065], ["Rh", 6.236, 0.382, 15.246], ["Rh", 8.837, 8.904, 15.368]], "upper_crystal": {"fills_the_heights_above_A": 15.392, "vectors_A": [[9.6897, 0.0, 0.0], [2.2361, 11.1804, 0.0], [0.3727, -2.6585, 0.1267]], "atoms_A": [["Rh", -0.475, 6.248, 15.455]]}}, "notes_on_the_results": {"doubts": ["The host has changed its form, which the added resistance includes. With the guests taken out again, r²SCAN relaxes it to 0.38 eV a repeat above the clean form, where it has 0.433 fΩ m² against the clean form's 0.414.", "Fewer than two of the independent searches ended on a form that r²SCAN puts within 0.03 J/m² of this one, so a lower one may well exist."]}, "run_times": ["search for the boundary's low forms, on the learned potentials NEP89, PET-MAD-XS and PET-MAD, 3 runs: 3,938 to 3,999 s each on 32 vCPUs (AMD EPYC).", "anneals by molecular dynamics, and relaxations with a learned potential, and not DFT (242 atoms): 543 s on one shared H100.", "r²SCAN relaxation of a form of the boundary, in our DFT code, 10 runs (240 to 242 atoms): 19 to 46 s each on one H100.", "r²SCAN single points of the grains' perfect crystals, in our DFT code, 2 runs (1 atoms): 9 to 11 s each on one H200.", "r²SCAN relaxation of the clean boundary, in our DFT code (234 atoms): 13 s on one H200.", "relaxations of the guest in the perfect crystal's holes, on the learned potential PET-MAD (145 atoms): 76 s on 32 vCPUs (AMD EPYC).", "r²SCAN relaxation of the guest in the perfect crystal, in our DFT code, 3 runs (144 to 145 atoms): 12 to 27 s each on one H200.", "r²SCAN single point of the perfect supercell, in our DFT code, 2 runs (144 atoms): 12 to 71 s each on one H200.", "r²SCAN single point of the guest in the perfect crystal, in our DFT code (145 atoms): 108 s on one H200.", "PBEsol relaxation of the bulk, in our DFT code (1 atoms): 6 s on 16 vCPUs (AMD EPYC).", "PBEsol single point of the guest in the perfect crystal, in our DFT code (145 atoms): 65 s on one H200.", "PBEsol single point of the perfect supercell, in our DFT code (144 atoms): 40 s on one H200.", "RPBE relaxation of the bulk, in our DFT code (1 atoms): 6 s on 16 vCPUs (AMD EPYC).", "RPBE single point of the guest in the perfect crystal, in our DFT code (145 atoms): 72 s on one H200.", "RPBE single point of the perfect supercell, in our DFT code (144 atoms): 49 s on one H200.", "r²SCAN single point of the bicrystal with its guests, in our DFT code (242 atoms): 103 s on one H100.", "PBEsol single point of the bicrystal with its guests, in our DFT code (242 atoms): 51 s on one H100.", "PBEsol single points of the grains' perfect crystals, in our DFT code (1 atoms): 9 s on one H200.", "RPBE single point of the bicrystal with its guests, in our DFT code (242 atoms): 55 s on one H100.", "RPBE single points of the grains' perfect crystals, in our DFT code (1 atoms): 26 s on one H200.", "r²SCAN single point of the bicrystal, in our DFT code (234 atoms): 86 s on one H200.", "PBEsol single point of the bicrystal, in our DFT code (234 atoms): 45 s on one H200.", "RPBE single point of the bicrystal, in our DFT code (234 atoms): 47 s on one H200.", "r²SCAN transmission in our DFT code, 2 runs (352 to 356 atoms): 365 to 401 s each on one H100.", "PBEsol transmission in our DFT code (356 atoms): 330 s on one H100.", "LAK transmission in our DFT code (356 atoms): 432 s on one H100.", "r²SCAN transmission in our DFT code (352 atoms): 348 s on one H200.", "PBEsol transmission in our DFT code (352 atoms): 301 s on one H200.", "LAK transmission in our DFT code (352 atoms): 393 s on one H200.", "r²SCAN relaxation of the boundary with its guests taken out again, in our DFT code (234 atoms): 28 s on one H100."]}